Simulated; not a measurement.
{"formula": "La3Cu2Sn3", "space_group": "Cmcm", "property": "orbital make-up of the electronic states", "method": {"name": "r²SCAN, with Löwdin's projections of the states", "program": "our DFT code", "known_error": "In our tests on 61 crystals, our DFT code and VASP agreed within 0.05 eV on a centre and 1 point on a share nine times in ten, but another choice of orbitals often changes a share by 10 to 60% of itself, and typically moves a centre by 0.1 eV, or by 0.3 for an early metal's d and 0.7 for a metal's p."}, "notes": ["Our DFT code projects the states on free atoms' orbitals, made orthogonal by Löwdin's method, and our own script averages over energy, so counts and shares are approximate.", "A shell's centre is the mean energy of the middle 80% of its filled states, over all its element's atoms, and its marks are the means around their 10% and 90% points. Its count includes its share of the bonds, so a formally empty shell has one too.", "Energies are from the Fermi level, and states are counted down to −12 eV, or −17 for La 5d, Sn 5s and Sn 5p. A shell may have gaps between its marks, so its centre is a mean and needn't be a level. Weight in a distant band can pull a mark far out, and the centre too.", "Densities of states are of both spins, and are converged to about 5%, except beside narrow peaks and in dips. Those at the Fermi level are averaged over about 0.1 eV, so beside a steep edge they take in its tail.", "The rest of the states lies in shells that aren't named, such as most elements' outer s, or in no orbital, as between the atoms. Most metals' empty p shells aren't projected on, so their neighbours' counts and shares take in part of that weight.", "The d shell of La is wide enough to take in part of the neighbours' states, so its weight in the filled states and at the Fermi level can be too high.", "The f shell of La is empty in the free atom, so its count is mixed in from other states, and its weight in the filled states and at the Fermi level depends much on the projection.", "These states are calculated without spin–orbit coupling, which would split Sn 5p.", "The remaining notes are on the crystal's structure and ground state.", "r²SCAN can give a metal moments that are too large, or that the real one lacks, and can choose the wrong order."], "caution": "The crystal's structure or ground state is in some doubt; see the notes after the results.", "structure": {"cell": {"a": 4.625, "b": 11.502, "c": 15.64}, "sites": [["La", "4c", 0, 0.1259, 0.25], ["La", "8f", 0, 0.4123, 0.1118], ["Cu", "8f", 0, 0.2904, 0.5964], ["Sn", "4c", 0, 0.8271, 0.25], ["Sn", "8f", 0, 0.1242, 0.0383]], "relaxed_in": "r²SCAN", "starting_structure": "a calculated one from the Alexandria database"}, "values": {"filled_shells": {"La 5d": {"electrons_per_atom": 2.2, "centre_eV": -1.89, "lower_mark_eV": -6.1, "upper_mark_eV": -0.2}, "La 4f": {"electrons_per_atom": 0.1, "centre_eV": -1.41, "lower_mark_eV": -4.2, "upper_mark_eV": -0.2}, "Cu 3d": {"electrons_per_atom": 9.7, "centre_eV": -3.02, "lower_mark_eV": -3.5, "upper_mark_eV": -2.3}, "Sn 5s": {"electrons_per_atom": 1.4, "centre_eV": -7.37, "lower_mark_eV": -8.6, "upper_mark_eV": -4.1}, "Sn 5p": {"electrons_per_atom": 3.0, "centre_eV": -2.13, "lower_mark_eV": -4.4, "upper_mark_eV": -0.7}}, "states_at_the_fermi_level_per_eV_per_atom": 0.48, "mean_states_per_eV_per_atom_in_ranges_from_the_fermi_level": {"−1.5 to 0 eV": 0.72, "−0.3 to 0 eV": 0.63, "0 to 0.3 eV": 0.38, "0 to 1.5 eV": 0.61}, "shares_at_the_fermi_level_percent": {"La 5d": 59, "Sn 5p": 22, "La 4f": 5, "Cu 3d": 5, "Sn 5s": 2, "the rest": 7}, "states_at_the_fermi_level_per_eV_per_atom_of_its_element": {"La 5d": 0.75, "La 4f": 0.066, "Cu 3d": 0.095, "Sn 5s": 0.021, "Sn 5p": 0.28}}, "ground_state": {"method": "r²SCAN", "program": "our DFT code", "energy_above_hull_meV_per_atom": 49, "magnetic_order": "antiferromagnetic", "kind_of_order_is_decided_in_this_method": false}, "notes_on_the_results": {"notes": ["Within 1.5 eV of the Fermi level the density of states, per eV and atom and averaged over about 0.1 eV, is highest (1.03) at the upper end of that range. Within 1.5 eV of the Fermi level it is lowest (0.36) at −0.40 eV.", "The remaining notes are on the crystal's structure and ground state.", "The magnetic order is undecided, since the lowest states are too close to rank with confidence."]}, "run_times": {"this_property": ["Our DFT code, r²SCAN single point with density of states (16 atoms, 192 k-points, 1,125-point k-mesh for the density of states, spin-polarised): 10 min on 16 vCPUs (Intel Xeon)."]}}